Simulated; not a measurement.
{"formula": "YZnAsO", "space_group": "P4/nmm", "property": "band gap", "method": {"name": "HSE06, without phonons or spin–orbit coupling, but for the values that name the coupling", "program": "dft", "known_error": "In our tests on 150 semiconductors to which it gave 1 to 4 eV, HSE06 missed the measured gap by 0.3 eV on average, and was up to about 1 eV too narrow in ionic ones."}, "notes": ["HSE06's band edges were sought on its k-mesh, at points where the ground state's bands lie at or near their edges, and where its own levels pointed to a narrower gap. So a place that symmetry doesn't fix is usually taken from those bands, and is only rough.", "In our tests on 16 gaps under 4 eV, HSE06 with the coupling was 0.2 eV narrower than measured on average, and it can be 1 eV narrower in an ionic crystal.", "Coordinates of k are in the reciprocal axes of the conventional cell."], "structure": {"origin_choice": 2, "cell": {"a": 3.938, "c": 8.879}, "sites": [["Y", "2c", 0.25, 0.25, 0.3782], ["Zn", "2a", 0.75, 0.25, 0], ["As", "2c", 0.25, 0.25, 0.8197], ["O", "2b", 0.75, 0.25, 0.5]], "relaxed_in": "r²SCAN", "starting_structure": "a calculated one from the Materials Project"}, "values": {"band_gap_eV": 1.8, "gap_type": "indirect, but nearly direct", "valence_top_at": "near k = (0.14, 0, 0)", "conduction_bottom_at": "Γ", "least_direct_gap_eV": 1.81, "least_direct_gap_at": "Γ", "band_gap_with_spin_orbit_eV": 1.72}, "measured": ["Measured: band gap 1.9 eV (optical)."], "ground_state": {"method": "r²SCAN", "program": "dft", "energy_above_hull_meV_per_atom": 0, "band_gap_eV": 1.61, "magnetic_order": "none"}, "notes_on_the_results": {"notes": ["At their nearest, the two edges' k-points lie 0.23 Å⁻¹ apart.", "The gap with spin–orbit coupling is HSE06's, less the 0.08 eV that the coupling takes from the gap in r²SCAN on this structure."]}, "run_times": {"this_property": ["HSE06 single point with band energies (8 atoms, 64 k-points, bands at 1 k-point): 13 s on 16 vCPUs (AMD EPYC).", "r²SCAN+SOC single point with band energies (8 atoms, 64 k-points, with a search for the band edges): 47 s on 16 vCPUs (AMD EPYC).", "Together these used 16 vCPU-minutes.", "Of these, the runs added for a study of the band edges with spin–orbit coupling used 13 vCPU-minutes."]}}